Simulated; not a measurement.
{"material": "amorphous Hf₄₅Mg₃₉Zr₁₆ oxynitride with 7% N", "nominal_atomic_percent": {"Hf": 17.61, "Mg": 15.26, "N": 4.26, "O": 56.61, "Zr": 6.26}, "how_its_cells_were_made": "The learned potential PET-MAD-S 1.6 cooled 6 melts of about 98 atoms (starting temperature 4100 to 4400 K) at 91 to 830 K/ps, with its pressure corrected to DFT's, to 45% of their starting temperature, and then to 300 K in a few ps. VASP, in r²SCAN+rVV10 without spin, then relaxed each glass's atoms and volume at 0 K. Springs kept the hot anions from pairing. So fast a quench leaves more disorder than a real glass has, and the composition may really crystallise or unmix.", "cell": "Number 4 of 6. One cell's values scatter about the glass's.", "atoms_in_the_cell": {"Hf": 17, "Mg": 15, "N": 4, "O": 55, "Zr": 6}, "structure": {"method": "A learned potential's quench, last relaxed in r²SCAN+rVV10 by our DFT code.", "cubic_cell_side_angstrom": 10.661, "positions_angstrom": {"Hf": [[1.24, 9.44, 3.38], [9.59, 0.68, 4.5], [9.28, 6.98, 0.37], [1.03, 4.47, 0.67], [8.04, 9.7, 9.91], [0.79, 6.93, 8.66], [5.82, 1.31, 10.43], [4.42, 9.09, 3.91], [0.5, 2.94, 3.39], [9.37, 9.1, 6.54], [6.36, 8.66, 6.59], [0.02, 3.95, 6.61], [2.09, 0.64, 5.95], [3.44, 9.09, 8.93], [1.78, 5.96, 3.62], [0.13, 1.91, 9.02], [7.61, 1.67, 2.17]], "Mg": [[2.47, 7.55, 0.92], [2.86, 4.6, 8.63], [4.21, 6.6, 6.82], [6.19, 6.18, 5.02], [8.45, 3.84, 10.01], [1.78, 7.77, 5.93], [8.03, 1.55, 7.66], [9.17, 6.46, 4.4], [4.56, 1.97, 3.42], [7.83, 3.69, 5.02], [0.5, 10.01, 10.52], [7.3, 5.61, 2.07], [3.35, 1.66, 8.65], [8.28, 5.99, 7.68], [6.65, 1.05, 5.25]], "N": [[8.14, 8.29, 5.13], [1.3, 4.1, 4.9], [4.64, 2.16, 1.34], [1.01, 5.01, 8.07]], "O": [[1.05, 0.97, 3.98], [4.53, 5.59, 8.54], [4.1, 0.1, 10.21], [5.12, 2.55, 9.08], [0.11, 7.79, 6.97], [1.74, 1.17, 9.99], [3.53, 3.29, 7.38], [9.94, 9.7, 3.27], [6.84, 2.68, 6.53], [9.65, 2.68, 5.03], [8.69, 7.18, 2.41], [7.0, 0.53, 8.96], [5.09, 4.84, 5.94], [9.76, 0.25, 9.22], [3.04, 10.66, 7.61], [3.77, 0.09, 2.89], [7.34, 2.6, 0.42], [7.12, 4.84, 8.86], [4.08, 7.72, 10.48], [9.47, 6.75, 9.02], [2.69, 7.61, 7.67], [0.66, 6.46, 0.2], [2.73, 7.98, 2.91], [0.25, 4.81, 2.56], [7.73, 0.22, 3.67], [2.83, 6.13, 5.32], [10.4, 3.23, 10.48], [9.31, 2.99, 8.08], [4.0, 4.0, 3.43], [7.49, 5.29, 3.95], [7.17, 10.66, 0.94], [9.57, 9.04, 0.38], [9.49, 1.94, 2.62], [7.32, 7.79, 10.4], [6.68, 6.69, 6.89], [2.8, 4.02, 10.44], [5.52, 10.15, 5.36], [5.62, 5.47, 0.91], [8.37, 0.35, 6.16], [1.84, 2.72, 1.85], [5.97, 8.42, 2.88], [1.05, 2.01, 7.19], [8.59, 5.19, 0.71], [0.18, 10.33, 5.87], [6.54, 2.42, 3.72], [0.52, 7.4, 4.19], [9.19, 5.19, 6.08], [4.96, 7.7, 5.35], [2.52, 9.46, 5.07], [5.26, 8.45, 8.29], [3.46, 1.85, 5.1], [2.61, 5.64, 1.77], [1.56, 10.03, 1.51], [1.65, 8.61, 9.79], [8.01, 8.95, 7.95]], "Zr": [[3.35, 3.9, 5.41], [5.66, 6.7, 9.87], [2.9, 0.96, 1.15], [4.12, 4.19, 1.41], [7.89, 8.88, 3.14], [5.7, 3.93, 7.73]]}}, "density": {"method": "The volume that VASP's r²SCAN+rVV10 gave after the learned potential's quench.", "known_error": "It was 4% from the measured density (root mean square) in 45 oxide glasses and dense films.", "g_per_cm3": 6.69}, "thermal_conductivity": {"method": "Calculated by the harmonic theory of Allen and Feldman, in r²SCAN+rVV10 without spin, by our plane-wave PAW DFT code. That relaxed the cell's atoms again at its volume, to 0.003 eV/Å, and found its force constants by perturbation theory, at 500 eV and Γ. They were interpolated to 4×4×4 wavevectors, with the long-ranged forces of the Born charges. A mode's diffusivity sums its couplings to the others by the heat flux, and we gave that sum's delta function a Gaussian's standard deviation of 1.2 meV, which is four spacings of the lower half of the modes. The modes have Bose–Einstein statistics, and the structure is frozen at every temperature. Anharmonicity, the long free paths of sound waves, any electrons' heat and a film's interfaces are left out.", "known_error": "It usually reads low, and it failed its check on films. For about 55 bulk oxide glasses at room temperature, it gave a median 0.8 of the measured value, and 0.65 to 1.1 for eight in ten. About a quarter of those were measured as diffusivities, which we multiplied by our own heat capacities. For 19 oxide and nitride films the median was 0.8 too, but that range was 0.5 to 1.6, and it predicted the changes between one laboratory's films no better than assuming none. In–Zn and In–Ga–Zn oxides read 0.45 to 0.75, and no oxide of Hf or Zr could be checked. Other temperatures are nearly unchecked, and the cold values can be much lower still, as Si₃N₄'s was at 100 K.", "at_300_k_w_per_m_k": 0.851, "along_x_y_and_z_at_300_k_w_per_m_k": [0.897, 0.815, 0.841], "by_temperature_w_per_m_k": {"100 K": 0.4, "150 K": 0.571, "200 K": 0.698, "250 K": 0.788, "300 K": 0.851, "400 K": 0.929, "500 K": 0.971, "600 K": 0.997}}, "dielectric_response": {"method": "Perturbation theory in r²SCAN+rVV10 by our DFT code, on a shifted 2×2×2 mesh, with the ions' part from the harmonic modes at Γ. One soft mode can dominate that part in a cell.", "known_error": "These weren't themselves checked against measurements. In 356 oxide cells both constants were a median 2% above those of a method in VASP, whose static constant erred by about 25% against measured oxides. That one was 1.6 to 1.8 times too high for five of nine films with much La or Zr, and only 0.4 to 0.6 of the four highest measured constants, those of Nb₂O₅, SrTa₂O₆, LaLuO₃ and a bismuth borate.", "electronic_dielectric_constant": 4.05, "static_dielectric_constant": 17.2, "mean_born_charges_e": {"Hf": 4.75, "Mg": 2.11, "N": -2.97, "O": -2.37, "Zr": 4.95}}, "notes_on_the_results": {"remarks": ["1 of the 6 melts showed Bragg peaks at first, and ended amorphous only when cooled again, faster."]}, "run_times": ["r²SCAN+rVV10 relaxation, perturbation theory with a field and Allen–Feldman sums in our DFT code (97 atoms): 614 s on 16 vCPUs (AMD EPYC)."]}